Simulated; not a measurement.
{"film": "amorphous Ga₂O₃", "defect": "one H in an oxygen vacancy", "method": "Plane-wave PAW DFT in VASP 6.6.1, with the potentials In_d, Ga_d_GW, Zn, O and H, at 450 eV, in a periodic amorphous cell of about 72 metal atoms, made self-consistent at the one k-point (¼, ¼, ¼). Each run begins with a rough one in PBEsol, which in a charged cell gives a BRMIX warning, as it starts from neutral atoms. Every run is a single point at a structure that r²SCAN relaxed in our DFT code, in a cell that a learned potential had quenched. A defect's structure is a minimum from a search about one site. It needn't be the lowest there, nor its charge the stable one. The cell has one defect for about 100 O, and a uniform background cancels any charge. Its O are matched to the perfect film's by the least movement, which also names any vacant site, and a distance from the defect is from the nearest of that site and its H. r²SCAN and LAK are meta-GGAs, and HSE06 is a screened hybrid. A hyperfine coupling, as ESR or ENDOR sees it, is between the cell's one unpaired electron and a nucleus, with the atoms at rest, scalar relativity and no spin–orbit coupling. It has an isotropic (Fermi contact) part and a dipolar one, and its principal values include both. The core's polarisation is included for O, and left out for the metals. The nuclear g-factors are 5.586 for ¹H, −0.758 for ¹⁷O, 1.231 for ¹¹⁵In, 1.344 for ⁶⁹Ga and 0.350 for ⁶⁷Zn, from PySCF's table. An atom's spin is that within its own sphere, so the atoms' spins add up to less than one, and H's small sphere holds only about 37% of a neutral H atom's. The spread is the share of the atoms over which the spin lies, by the participation ratio of their spins' sizes. The pattern's standard deviation is that in field of all the ESR lines together, resolved splittings included, from the couplings of all the cell's In, Ga and H, taken as those isotopes, over all directions, at a g of 2 and in a much greater field. It isn't one line's width, and where one nucleus gives most of it, ESR may see separate lines. In, Ga and Zn count as bonded to O within 2.65, 2.35 and 2.5 Å, and to H within 2.45, 2.2 and 2.25, and H to O within 1.3.", "film's_making": "The film is modelled by 8 cubic, periodic and stoichiometric cells of 180 atoms, with no surface and no hydrogen of their own. A learned potential cooled each from a melt, at 10 K/ps from 1,900 to 700 K, at no pressure. r²SCAN relaxed the cells to zero pressure, though a cube keeps a shear stress of about 1 GPa, and aged them: it put a vacancy (neutral, and +2) or a proton at each O, or a hydride beside each metal atom, relaxed, undid that and relaxed again, and kept any form that was over 0.04 eV lower with no O–O or metal–metal bond. A wider search can still find lower ones. A sputtered or ALD film isn't made so, and its structure may differ.", "known_errors": "Such a form is almost never the stable one, and many sites have none. Of about 2,100, 99% lay over the mean of the two neighbouring charges in HSE06, and a neutral H atom by 1.7 to 3.2 eV. In eight small radicals in r²SCAN, each element's largest principal values were on average within 3% of those of PySCF with all electrons. In another, whose spin lies in a p orbital of O, r²SCAN's isotropic part there was 50% too large, and HSE06's 4%. At a Zn with spin in its d shell, the core's term that is left out can exceed the isotropic coupling. In six defects' cells in r²SCAN, four k-points moved the largest isotropic coupling by at most 3%, though in three the gap closed, so a larger cell, which wasn't tried, might not hold the electron so. LAK's and HSE06's values are at r²SCAN's structure, and would differ at their own. No second code has repeated a film.", "lab_check": "Against the largest principal values at ten nuclei, of interstitial Zn in ZnSe, H in CaF₂, muonium in MgO and the radicals ZnH, GaO and InO, HSE06's median miss was 5%, with eight within 30%, which passes our bars of 15% and three quarters. r²SCAN's was 5%, and LAK's 6%. But the only Ga and In among them, in GaO and InO, were 46 and 68% too small in HSE06, 30 and 44% in r²SCAN, and 10 and 12% in LAK. We found no measured coupling of a vacancy, or in a film.", "series": "Hyperfine couplings: single H atoms in oxygen vacancies in amorphous Ga₂O₃", "cell": {"name": "cell 1, site 80", "atoms_with_no_defect": "Ga72 O108", "side_Å": 12.95, "film's_density_g/cm³": 5.26}, "charge": "0", "hydrogen_is": "H on metal", "metals_about_the_vacant_site_in_the_perfect_film": "Ga3", "atoms_within_4_Å_of_the_defect_or_described_below,_by_their_numbers_in_this_cell,_xyz_in_Å": "the vacant site: -0.24 0.55 -0.11; H 179: 0.00 0.00 0.00; Ga 45: -0.06 -1.31 0.98; Ga 18: 0.73 1.11 -1.56; Ga 57: -2.39 0.73 -0.24; O 163: 2.52 -0.29 0.31; O 101: -2.28 0.51 1.54; O 117: -2.22 -0.20 -1.78; O 110: -1.77 -1.97 0.66; O 119: -0.15 -0.64 2.73; O 167: 0.51 -0.29 -2.81; O 146: 1.10 -2.67 0.45; O 162: -2.30 2.55 -0.69; Ga 13: -0.98 1.25 2.73; Ga 5: 2.32 0.77 1.85; O 103: 0.86 1.78 2.51; O 151: -0.12 2.57 -2.50; Ga 70: -1.05 -1.17 -2.79; O 81: 2.51 1.17 -2.05; Ga 65: 2.88 -2.09 0.45; O 152: -1.48 3.14 2.08; Ga 64: -1.95 2.77 -2.55; Ga 12: -3.04 -1.24 1.95; O 128: -1.12 -2.91 -2.22; Ga 69: -1.96 -3.31 -0.62; Ga 71: 3.79 1.01 -0.69; Ga 42: 3.50 2.15 -3.43", "about_this_form": ["A wider search in r²SCAN has since found a lower form at this site and charge."], "electrons": "one more than O²⁻, OH⁻, H⁻ and H₂ need", "spin's_spread": {"r²SCAN": 0.023, "LAK": 0.023, "HSE06": 0.021}, "atom_with_the_most_spin_in_its_sphere": {"r²SCAN": "Ga 18", "LAK": "Ga 18", "HSE06": "Ga 18"}, "nuclei,_which_are_any_H_and_the_atoms_with_the_most_spin_or_contact_density": [{"nucleus": "¹H of atom 179", "neighbours_(and_how_many_O_each_metal_has)": "Ga at 1.64 Å (3 O), Ga at 2.05 Å (3 O); nearest O at 2.56 and 2.73 Å", "spin_in_s,_p_and_d": {"r²SCAN": "0.000 0.007 0.000", "LAK": "-0.006 0.007 0.000", "HSE06": "-0.001 0.007 0.000"}, "isotropic_coupling_MHz": {"r²SCAN": -2.0, "LAK": -23.5, "HSE06": -6.1}, "principal_values_MHz": {"r²SCAN": [-17.2, -18.1, 29.3], "LAK": [9.6, -39.6, -40.5], "HSE06": [-21.7, -22.7, 26.1]}}, {"nucleus": "⁶⁹Ga of atom 18", "neighbours": "O at 1.85, 1.88 and 1.93 Å; H at 2.05 Å; nearest metal Ga at 3.09 Å", "from_the_defect_Å": 1.83, "in_the_perfect_film": "O at 1.81, 1.83, 1.85 and 1.87 Å; nearest metal Ga at 3.08 Å", "moved_from_there_Å": 0.11, "spin_in_s,_p_and_d": {"r²SCAN": "0.201 0.116 -0.005", "LAK": "0.210 0.117 -0.007", "HSE06": "0.208 0.115 -0.002"}, "isotropic_coupling_MHz": {"r²SCAN": 4013, "LAK": 4256, "HSE06": 4112}, "principal_values_MHz": {"r²SCAN": [3944, 3947, 4147], "LAK": [4181, 4186, 4401], "HSE06": [4041, 4045, 4250]}}, {"nucleus": "⁶⁹Ga of atom 45", "neighbours": "O at 1.87, 1.87 and 1.87 Å; H at 1.64 Å; nearest metal Ga at 3.09 Å", "from_the_defect_Å": 1.64, "in_the_perfect_film": "O at 1.89, 1.89, 1.93, 1.93 and 2.06 Å; nearest metal Ga at 2.89 Å", "moved_from_there_Å": 0.34, "spin_in_s,_p_and_d": {"r²SCAN": "0.064 0.051 0.004", "LAK": "0.066 0.054 0.003", "HSE06": "0.063 0.051 0.005"}, "isotropic_coupling_MHz": {"r²SCAN": 1281, "LAK": 1285, "HSE06": 1232}, "principal_values_MHz": {"r²SCAN": [1247, 1249, 1346], "LAK": [1250, 1252, 1353], "HSE06": [1198, 1199, 1298]}}, {"nucleus": "¹⁷O of atom 151", "neighbours_(and_how_many_O_each_metal_has)": "Ga at 1.85 Å (4 O), Ga at 1.88 Å (5 O), Ga at 1.93 Å (3 O)", "from_the_defect_Å": 3.13, "in_the_perfect_film": "Ga at 1.87 Å (4 O), Ga at 1.87 Å (4 O), Ga at 1.89 Å (5 O)", "moved_from_there_Å": 0.15, "spin_in_s,_p_and_d": {"r²SCAN": "0.010 0.064 0.000", "LAK": "0.010 0.068 0.000", "HSE06": "0.011 0.062 0.000"}, "isotropic_coupling_MHz": {"r²SCAN": -97, "LAK": -97, "HSE06": -97}, "principal_values_MHz": {"r²SCAN": [-84, -84, -123], "LAK": [-84, -84, -123], "HSE06": [-83, -84, -123]}}, {"nucleus": "¹⁷O of atom 81", "neighbours_(and_how_many_O_each_metal_has)": "Ga at 1.85 Å (3 O), Ga at 1.87 Å (5 O), Ga at 1.95 Å (5 O)", "from_the_defect_Å": 3.43, "in_the_perfect_film": "Ga at 1.81 Å (4 O), Ga at 1.85 Å (4 O), Ga at 2.06 Å (5 O)", "moved_from_there_Å": 0.23, "spin_in_s,_p_and_d": {"r²SCAN": "0.005 0.035 0.000", "LAK": "0.005 0.037 0.000", "HSE06": "0.005 0.034 0.000"}, "isotropic_coupling_MHz": {"r²SCAN": -48.2, "LAK": -48.1, "HSE06": -47.7}, "principal_values_MHz": {"r²SCAN": [-40.6, -40.9, -62.9], "LAK": [-40.6, -41.0, -62.6], "HSE06": [-40.1, -40.5, -62.4]}}, {"nucleus": "⁶⁹Ga of atom 42", "neighbours": "O at 1.85, 1.88, 1.91, 1.95 and 2.03 Å; nearest metal Ga at 2.85 Å", "from_the_defect_Å": 5.25, "in_the_perfect_film": "O at 1.84, 1.88, 1.92, 1.99 and 2.06 Å; nearest metal Ga at 2.88 Å", "moved_from_there_Å": 0.04, "spin_in_s,_p_and_d": {"r²SCAN": "0.003 0.002 0.001", "LAK": "0.003 0.002 0.001", "HSE06": "0.003 0.002 0.001"}, "isotropic_coupling_MHz": {"r²SCAN": 62.2, "LAK": 54.5, "HSE06": 52.5}, "principal_values_MHz": {"r²SCAN": [60.2, 60.3, 65.9], "LAK": [52.5, 52.6, 58.4], "HSE06": [50.6, 50.7, 56.1]}}, {"nucleus": "⁶⁹Ga of atom 64", "neighbours": "O at 1.84, 1.85, 1.89 and 1.91 Å; nearest metal Ga at 3.11 Å", "from_the_defect_Å": 3.72, "in_the_perfect_film": "O at 1.85, 1.87, 1.88 and 1.89 Å; nearest metal Ga at 3.11 Å", "moved_from_there_Å": 0.08, "spin_in_s,_p_and_d": {"r²SCAN": "0.003 0.000 0.001", "LAK": "0.002 0.000 0.001", "HSE06": "0.002 0.000 0.001"}, "isotropic_coupling_MHz": {"r²SCAN": 56.6, "LAK": 43.0, "HSE06": 44.3}, "principal_values_MHz": {"r²SCAN": [55.4, 55.9, 58.5], "LAK": [41.8, 42.1, 45.1], "HSE06": [43.2, 43.7, 46.1]}}], "ESR_pattern's_standard_deviation_mT": {"whole": {"r²SCAN": 168.3, "LAK": 177.7, "HSE06": 171.5}, "without_the_nucleus_that_adds_most": {"r²SCAN": 51.4, "LAK": 51.5, "HSE06": 49.4}}, "run_times": ["r²SCAN single point with spin, and hyperfine couplings, in VASP (180 atoms): 1,299 s on 16 vCPUs (Intel Xeon).", "LAK single point with spin, and hyperfine couplings, in VASP (180 atoms): 1,254 s on 16 vCPUs (Intel Xeon).", "HSE06 single point with spin, and hyperfine couplings, in VASP (180 atoms): 3,564 s on 32 vCPUs (AMD EPYC)."]}